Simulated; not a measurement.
{"material": "amorphous SiO₂/largely crystalline HfO₂ with an oxide layer of 75% Y and 25% W", "family": "dipole layers between amorphous silica and largely crystalline hafnia", "design": {"dopant": "Y", "codopant": "W", "share": 25}, "added_cations_1e14_per_cm2": {"W": 1.81, "Y": 5.44}, "method": "Learned potentials made this structure. NEP89 quenched the two films, and PET-MAD relaxed them, and then, with every mass set to 25 u, melted the middle of the stack at 5000 K, held it at 3200 K for 4.5 ps, cooled it to 1400 K in 9 ps and then to 100 K, and relaxed it. r²SCAN at 500 eV (PAW, Γ point, dipole correction) then relaxed it for up to 12 steps, towards 0.12 eV/Å. Atoms tagged 0 stayed where the potentials put them, and those tagged 2 moved as one body. The undoped stacks' and crystalline oxides' values were calculated beforehand in the DFT code, with the same PAW files. A threshold shift is the vacuum step of a blank, which is the same stack with a layer of HfO₂, less this stack's.", "check_against_measurements": "This method missed its check: for six elements, differences between mean shifts were 0.32 V off, where 0.25 was allowed and predicting no change gives 0.44. That supports a large change's direction, and not its size. The other quantities are unchecked. No measured shift was compared for W. Measured with Y alone, in other stacks: −0.14 V for 0.1 nm of its oxide, and −0.22 V for 0.7 nm (Zheng et al., IEEE Transactions on Electron Devices, 2022).", "limits": "There is no silicon channel, gate metal or fixed charge, and the layer was put at the interface by hand. The potentials have no explicit long-range electrostatics. PET-MAD's energies favour large dipoles more than r²SCAN's do, so it probably exaggerates differences between layers. The slab's free faces can set its gap. The melt's height is fixed by an assumed volume for each oxide, which the added thickness mostly repeats.", "note": "This is one small glass. Its step scatters from glass to glass by 0.6 to 1.2 V, depending on the layer, so only the mean of many is a prediction. A state's shares are as the DFT code divides it among the atoms, and another division would give other shares.", "zero_of_the_shifts": "The blank only adds HfO₂ to HfO₂, which should shift nothing, yet its vacuum step lies 0.26 ± 0.05 V from that of the stack with no layer, for an unknown cause. So the zero of these shifts is unsure by about that much, and those from the blank were mostly more negative than the measured ones.", "threshold_shift_of_all_cells_V": {"mean": -0.401, "standard_error": 0.072, "cells": 128, "mean_from_the_stack_with_no_layer": -0.137}, "r2SCAN": {"vacuum_step_hafnia_less_silica_eV": -2.529, "slab_gap_eV": 3.101, "highest_filled_state_shares": {"Si": 0.03, "O": 0.96, "Hf": 0.0, "W": 0.0, "Y": 0.01}, "lowest_empty_state_shares": {"Si": 0.01, "O": 0.4, "Hf": 0.01, "W": 0.56, "Y": 0.03}, "threshold_shift_V": 0.913, "largest_force_left_eV_per_angstrom": 0.068, "dopants": {"W": {"effective_coordination_number": 4.63, "oxygen_bond_angstrom": 1.864, "share_of_its_oxygens_on_Si": 0.3, "share_of_its_oxygens_on_Hf": 0.1}, "Y": {"effective_coordination_number": 4.89, "oxygen_bond_angstrom": 2.23, "share_of_its_oxygens_on_Si": 0.36, "share_of_its_oxygens_on_Hf": 0.48}}, "Si_O_Si_bridges": 41, "oxygens_on_one_Si": 14, "O_O_bonds": 0}, "structure_from_the_learned_potentials": {"cell_angstrom": [10.5, 10.5, 30.0], "elements": "Si O Si O O O O O O Si O O O O Si Si O Si O Si O O O O Si O Si Si O O Si O O Si Si Si O O O Si O Si O O O Si Si Si Si O O O O O O O O O O O Si Si O O Si O O Si O O O O Hf O O O O O O O O O O O Hf Hf Hf O Hf O O O O O Hf Hf O O Hf O Hf O O O Hf O O O O Hf Hf O O Hf O O O O Hf Hf O O Hf Hf O O Hf O O Hf O O O Hf Hf O O O Hf O Hf O Hf O O W Y O Y O Y O O O O Y Y O O O Y O O O O W O", "tags": "11101010110010101110000110000110000010011010110111100110111000100001110011112122211211121222111221212222121122212221211121121112211112211221222211111111111111111111111", "positions_angstrom": [[6.343, 2.325, 17.451], [10.199, 1.163, 10.548], [4.051, 9.709, 11.862], [9.895, 1.526, 6.418], [7.714, 1.848, 13.467], [2.95, 8.216, 5.696], [3.727, 0.785, 11.814], [3.954, 6.67, 9.121], [7.246, 2.154, 16.158], [4.515, 0.598, 15.976], [7.539, 0.433, 5.65], [5.524, 9.154, 5.621], [1.505, 7.295, 12.062], [8.316, 4.594, 8.062], [6.764, 8.918, 10.971], [4.426, 3.384, 8.944], [1.909, 5.609, 14.01], [7.285, 4.404, 9.308], [4.422, 3.022, 10.565], [0.412, 2.685, 6.961], [1.203, 8.597, 7.607], [1.874, 0.763, 8.586], [1.94, 2.366, 6.545], [7.755, 3.28, 10.359], [8.112, 6.297, 11.486], [10.326, 4.081, 6.396], [7.068, 9.426, 6.091], [8.041, 10.284, 8.691], [0.317, 2.795, 8.59], [5.946, 8.138, 9.83], [1.418, 2.743, 13.64], [9.375, 7.399, 7.642], [2.1, 6.208, 7.19], [9.219, 7.242, 6.024], [4.06, 9.236, 6.351], [2.875, 1.327, 7.396], [1.919, 2.385, 10.615], [3.12, 4.274, 8.616], [8.546, 5.795, 5.699], [6.609, 2.074, 14.577], [4.57, 9.831, 16.918], [1.636, 7.568, 6.418], [7.356, 5.816, 10.131], [5.764, 4.244, 8.591], [5.577, 0.755, 14.787], [3.271, 2.288, 11.453], [8.265, 1.59, 6.527], [4.427, 8.187, 9.327], [0.577, 6.831, 10.802], [5.669, 9.501, 12.025], [7.579, 10.134, 10.234], [0.289, 7.352, 5.491], [3.415, 0.221, 6.352], [9.74, 6.065, 11.344], [3.588, 9.002, 10.465], [9.588, 9.929, 8.355], [0.92, 5.655, 16.61], [3.225, 9.072, 13.124], [7.813, 7.907, 11.655], [7.849, 1.303, 8.105], [10.303, 8.498, 8.405], [2.657, 5.803, 8.665], [1.477, 5.936, 9.787], [7.112, 9.356, 7.723], [8.732, 4.411, 6.518], [4.313, 8.902, 7.902], [8.168, 8.371, 5.49], [0.886, 1.654, 9.599], [5.681, 3.383, 14.413], [0.045, 8.107, 9.949], [4.19, 2.051, 8.041], [7.878, 3.098, 6.025], [4.19, 9.836, 18.982], [2.078, 3.223, 18.416], [4.334, 3.257, 20.154], [9.239, 8.732, 18.663], [0.806, 4.325, 24.509], [9.53, 3.751, 18.818], [4.308, 4.325, 24.509], [0.808, 9.574, 24.51], [9.56, 1.916, 22.5], [7.713, 3.358, 20.529], [2.654, 0.7, 18.75], [7.808, 9.573, 24.509], [7.856, 10.062, 19.309], [4.442, 4.921, 19.052], [6.088, 7.534, 20.432], [4.309, 9.573, 24.509], [2.536, 7.372, 20.366], [6.059, 9.891, 22.69], [6.056, 1.918, 22.5], [9.559, 9.89, 22.689], [4.368, 0.753, 20.725], [6.303, 3.715, 18.282], [2.937, 3.024, 16.677], [2.557, 8.423, 24.08], [4.305, 7.133, 24.447], [4.289, 5.994, 20.847], [9.559, 3.174, 24.082], [3.905, 4.712, 17.009], [4.308, 5.758, 22.979], [7.81, 4.324, 24.51], [7.81, 7.132, 24.45], [4.31, 1.884, 24.456], [9.592, 7.514, 20.425], [2.558, 4.642, 22.691], [2.598, 5.899, 18.892], [7.86, 8.649, 20.794], [9.559, 4.638, 22.687], [6.058, 3.173, 24.083], [9.559, 8.422, 24.081], [7.728, 0.82, 20.899], [0.808, 7.132, 24.454], [4.31, 0.511, 22.984], [2.552, 7.169, 22.496], [4.238, 8.518, 20.579], [0.809, 1.883, 24.455], [1.649, 3.332, 15.204], [7.933, 5.119, 18.783], [9.524, 2.289, 20.358], [2.56, 1.921, 22.502], [4.778, 2.0, 16.962], [0.781, 4.754, 19.166], [2.558, 3.175, 24.084], [0.847, 0.827, 20.798], [0.849, 8.537, 20.363], [2.478, 1.985, 20.318], [6.06, 4.641, 22.692], [6.059, 7.166, 22.498], [6.112, 2.227, 20.477], [7.886, 6.118, 20.655], [0.843, 6.003, 20.857], [0.849, 3.335, 20.602], [7.81, 0.508, 22.982], [0.808, 5.76, 22.98], [9.424, 0.894, 18.917], [5.963, 6.181, 18.925], [7.808, 1.882, 24.452], [0.81, 0.511, 22.983], [7.522, 5.533, 12.767], [7.81, 5.758, 22.98], [9.562, 7.166, 22.498], [6.058, 8.423, 24.08], [2.559, 9.894, 22.692], [6.506, 1.2, 18.64], [2.837, 7.045, 13.445], [1.531, 10.051, 14.813], [9.452, 3.977, 15.706], [9.686, 7.348, 16.849], [9.771, 6.487, 14.688], [0.715, 10.024, 18.665], [6.124, 9.054, 18.981], [4.224, 6.706, 14.873], [7.97, 6.134, 17.149], [4.138, 6.357, 12.402], [9.0, 2.434, 11.832], [5.648, 5.381, 13.731], [2.845, 2.998, 12.876], [0.384, 9.44, 16.557], [2.764, 8.449, 18.48], [2.924, 6.852, 16.657], [2.982, 1.04, 15.644], [0.162, 3.776, 13.269], [9.885, 6.265, 18.838], [0.868, 1.251, 13.604], [0.119, 4.959, 14.943], [2.036, 7.955, 15.017]]}, "structure_after_r2SCAN": {"cell_angstrom": [10.5, 10.5, 30.0], "elements": "Si O Si O O O O O O Si O O O O Si Si O Si O Si O O O O Si O Si Si O O Si O O Si Si Si O O O Si O Si O O O Si Si Si Si O O O O O O O O O O O Si Si O O Si O O Si O O O O Hf O O O O O O O O O O O Hf Hf Hf O Hf O O O O O Hf Hf O O Hf O Hf O O O Hf O O O O Hf Hf O O Hf O O O O Hf Hf O O Hf Hf O O Hf O O Hf O O O Hf Hf O O O Hf O Hf O Hf O O W Y O Y O Y O O O O Y Y O O O Y O O O O W O", "tags": "11101010110010101110000110000110000010011010110111100110111000100001110011112122211211121222111221212222121122212221211121121112211112211221222211111111111111111111111", "positions_angstrom": [[6.437, 2.161, 17.1], [10.219, 1.096, 10.482], [4.113, 9.666, 11.821], [9.895, 1.526, 6.418], [7.795, 1.599, 13.203], [2.95, 8.216, 5.696], [3.795, 0.74, 11.765], [3.954, 6.67, 9.121], [7.341, 1.934, 15.824], [4.574, 0.416, 15.643], [7.539, 0.433, 5.65], [5.524, 9.154, 5.621], [1.46, 7.291, 12.02], [8.316, 4.594, 8.062], [6.806, 8.89, 10.947], [4.426, 3.384, 8.944], [2.033, 5.427, 13.833], [7.272, 4.412, 9.283], [4.455, 3.011, 10.556], [0.412, 2.685, 6.961], [1.203, 8.597, 7.607], [1.874, 0.763, 8.586], [1.94, 2.366, 6.545], [7.711, 3.284, 10.332], [8.122, 6.275, 11.446], [10.326, 4.081, 6.396], [7.068, 9.426, 6.091], [8.041, 10.284, 8.691], [0.317, 2.795, 8.59], [5.979, 8.117, 9.808], [1.439, 2.612, 13.467], [9.375, 7.399, 7.642], [2.1, 6.208, 7.19], [9.219, 7.242, 6.024], [4.06, 9.236, 6.351], [2.875, 1.327, 7.396], [1.938, 2.348, 10.616], [3.12, 4.274, 8.616], [8.546, 5.795, 5.699], [6.668, 1.866, 14.268], [4.673, 9.663, 16.598], [1.636, 7.568, 6.418], [7.341, 5.824, 10.103], [5.764, 4.244, 8.591], [5.63, 0.562, 14.455], [3.319, 2.232, 11.409], [8.265, 1.59, 6.527], [4.461, 8.169, 9.304], [0.546, 6.806, 10.754], [5.716, 9.45, 12.012], [7.599, 10.126, 10.234], [0.289, 7.352, 5.491], [3.415, 0.221, 6.352], [9.739, 6.007, 11.292], [3.622, 8.978, 10.439], [9.588, 9.929, 8.355], [0.986, 5.472, 16.396], [3.288, 8.981, 13.055], [7.863, 7.887, 11.63], [7.849, 1.303, 8.105], [10.303, 8.498, 8.405], [2.657, 5.803, 8.665], [1.467, 5.918, 9.771], [7.112, 9.356, 7.723], [8.732, 4.411, 6.518], [4.313, 8.902, 7.902], [8.168, 8.371, 5.49], [0.901, 1.643, 9.575], [5.756, 3.185, 14.12], [0.027, 8.106, 9.95], [4.19, 2.051, 8.041], [7.878, 3.098, 6.025], [4.32, 9.722, 18.651], [2.234, 3.113, 18.104], [4.468, 3.137, 19.808], [9.376, 8.632, 18.332], [0.946, 4.216, 24.133], [9.643, 3.644, 18.444], [4.448, 4.216, 24.133], [0.947, 9.465, 24.133], [9.699, 1.807, 22.124], [7.835, 3.246, 20.165], [2.792, 0.602, 18.382], [7.948, 9.464, 24.132], [7.978, 9.938, 18.964], [4.565, 4.776, 18.684], [6.217, 7.403, 20.056], [4.449, 9.464, 24.133], [2.66, 7.257, 20.003], [6.198, 9.782, 22.313], [6.196, 1.809, 22.124], [9.699, 9.781, 22.312], [4.507, 0.633, 20.366], [6.423, 3.568, 17.896], [3.044, 2.848, 16.36], [2.697, 8.314, 23.704], [4.444, 7.024, 24.071], [4.43, 5.869, 20.478], [9.699, 3.065, 23.706], [4.01, 4.541, 16.641], [4.448, 5.65, 22.603], [7.95, 4.215, 24.134], [7.95, 7.023, 24.074], [4.449, 1.775, 24.08], [9.72, 7.405, 20.057], [2.698, 4.534, 22.315], [2.736, 5.772, 18.547], [7.988, 8.539, 20.449], [9.699, 4.529, 22.311], [6.198, 3.064, 23.707], [9.699, 8.314, 23.704], [7.858, 0.708, 20.537], [0.948, 7.023, 24.077], [4.449, 0.402, 22.608], [2.692, 7.06, 22.12], [4.367, 8.398, 20.233], [0.949, 1.774, 24.079], [1.588, 3.138, 15.052], [8.053, 5.035, 18.371], [9.647, 2.192, 19.98], [2.7, 1.812, 22.125], [4.873, 1.82, 16.631], [0.888, 4.657, 18.77], [2.698, 3.066, 23.708], [0.987, 0.718, 20.427], [0.977, 8.427, 20.017], [2.598, 1.889, 19.948], [6.199, 4.532, 22.315], [6.199, 7.058, 22.121], [6.249, 2.114, 20.111], [8.001, 6.011, 20.274], [0.964, 5.893, 20.479], [0.964, 3.233, 20.225], [7.949, 0.4, 22.606], [0.948, 5.651, 22.604], [9.542, 0.788, 18.565], [6.068, 6.045, 18.548], [7.948, 1.773, 24.075], [0.95, 0.402, 22.607], [7.53, 5.503, 12.72], [7.95, 5.649, 22.604], [9.701, 7.057, 22.122], [6.198, 8.315, 23.703], [2.699, 9.786, 22.316], [6.609, 1.054, 18.299], [2.865, 6.913, 13.256], [1.545, 9.891, 14.476], [9.411, 3.923, 15.474], [9.806, 7.31, 16.484], [9.908, 6.376, 14.412], [0.839, 9.925, 18.321], [6.251, 8.921, 18.631], [4.324, 6.641, 14.613], [8.066, 6.117, 16.802], [4.102, 6.224, 12.149], [9.038, 2.4, 11.686], [5.612, 5.195, 13.479], [2.921, 2.924, 12.844], [0.428, 9.363, 16.244], [2.876, 8.339, 18.152], [3.055, 6.73, 16.389], [3.043, 0.864, 15.331], [0.217, 3.666, 13.072], [9.985, 6.163, 18.471], [0.9, 1.131, 13.344], [0.167, 4.817, 14.741], [2.03, 7.776, 14.854]]}, "run_times": ["melt and quench of 2 cells with the learned potential PET-MAD, 64 runs (167 atoms): 2,083 to 6,681 s each on 4 vCPUs (AMD EPYC, Intel Xeon).", "r²SCAN relaxation, 128 runs (167 atoms): 107 to 625 s each on 16 vCPUs (AMD EPYC, Intel Xeon).", "HSE06 single point, 4 runs (167 atoms): 434 to 575 s each on 16 vCPUs (AMD EPYC)."]}